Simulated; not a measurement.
{"formula": "NaAc2TaS6", "space_group": "R-3", "property": "orbital make-up of the electronic states", "method": {"name": "r²SCAN+rVV10, with Löwdin's projections of the states", "program": "our DFT code", "known_error": "In our tests on 61 crystals, our DFT code and VASP agreed within 0.05 eV on a centre and 1 point on a share nine times in ten, but another choice of orbitals often changes a share by 10 to 60% of itself, and typically moves a centre by 0.1 eV, or by 0.3 for an early metal's d and 0.7 for a metal's p."}, "notes": ["Our DFT code projects the states on free atoms' orbitals, made orthogonal by Löwdin's method, and our own script averages over energy, so counts and shares are approximate.", "A shell's centre is the mean energy of the middle 80% of its filled states, over all its element's atoms, and its marks are the means around their 10% and 90% points. Its count includes its share of the bonds, so a formally empty shell has one too.", "The shares of the highest filled and the lowest empty state are means over any states that are degenerate with them. Those within 0.3 eV can differ, since a flatter band nearby can outweigh that state.", "The rest of the states lies in shells that aren't named, such as most elements' outer s, or in no orbital, as between the atoms. Most metals' empty p shells aren't projected on, so their neighbours' counts and shares take in part of that weight.", "The d shell of Ac is wide enough to take in part of the neighbours' states, so its weight in the filled states can be too high.", "The f shell of Ac is empty in the free atom, so its count is mixed in from other states, and its weight in the filled states depends much on the projection.", "r²SCAN puts the empty f levels of Ac too low, so their share of the lowest empty states can be too high.", "These states are calculated without spin–orbit coupling, which would split Ta 5d.", "The remaining notes are on the crystal's structure and ground state.", "The gap in r²SCAN+rVV10 is typically 20 to 30% too narrow, by our tests."], "values": {"filled_shells": {"Ac 6d": {"electrons_per_atom": 1.7, "centre_eV": null, "lower_mark_eV": null, "upper_mark_eV": -1.2}, "Ac 5f": {"electrons_per_atom": 0.4, "centre_eV": -2.72, "lower_mark_eV": -9.3, "upper_mark_eV": -0.9}, "Ta 5d": {"electrons_per_atom": 3.4, "centre_eV": null, "lower_mark_eV": null, "upper_mark_eV": -2.4}, "S 3p": {"electrons_per_atom": 4.7, "centre_eV": -2.37, "lower_mark_eV": -4.2, "upper_mark_eV": -0.8}}, "shares_within_0.3_eV_of_the_valence_band_top_percent": {"S 3p": 94, "Ta 5d": 1, "Ac 6d": 1, "Ac 5f": 1, "the rest": 3}, "shares_within_0.3_eV_of_the_conduction_band_bottom_percent": {"Ta 5d": 63, "S 3p": 17, "Ac 6d": 9, "Ac 5f": 3, "the rest": 9}, "shares_of_the_highest_filled_state_percent": {"S 3p": 97, "the rest": 2}, "shares_of_the_lowest_empty_state_percent": {"Ta 5d": 71, "Ac 6d": 9, "S 3p": 9, "Ac 5f": 3, "the rest": 8}}, "structure": {"cell": {"a": 7.179, "c": 15.971}, "sites": [["Na", "3a", 0, 0, 0], ["Ac", "6c", 0, 0, 0.2552], ["Ta", "3b", 0, 0, 0.5], ["S", "18f", 0.0278, 0.4243, 0.2527]], "relaxed_in": "r²SCAN+rVV10", "starting_structure": "a calculated one from the Alexandria database"}, "ground_state": {"method": "r²SCAN+rVV10", "program": "our DFT code", "energy_above_hull_meV_per_atom": 47, "magnetic_order": "none"}, "notes_on_the_results": {"notes": ["Part of Ac 6d lies far down, among the s bands, which pull its lower mark down to −12.1 eV, and can pull its centre too, which comes out at −4.24 eV, so neither is given as a value.", "Part of Ta 5d lies far down, among the s bands, which pull its lower mark down to −10.6 eV, and can pull its centre too, which comes out at −4.15 eV, so neither is given as a value.", "Energies are from the valence-band top, and states are counted down to −12 eV, or −17 for Ac 6d, Ta 5d and S 3p. A shell may have gaps between its marks, so its centre is a mean and needn't be a level. Weight in a distant band can pull a mark far out, and the centre too.", "The remaining notes are on the crystal's structure and ground state.", "The crystal's relaxation began in space group R3 with 10 atoms in the primitive cell, and ended within 0.03 Å of the higher symmetry of space group R-3."]}, "run_times": {"this_property": ["Our DFT code, r²SCAN+rVV10 single point with density of states (10 atoms, 5×5×5 k-mesh, 10×10×10 k-mesh for the density of states): 43 s on 16 vCPUs (Intel Xeon)."]}}